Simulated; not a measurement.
{"formula": "BiMnCr2O8", "space_group": "Cmmm", "property": "band gap", "method": {"name": "HSE06, without phonons or spin–orbit coupling", "program": "The DFT code, with its own PAW data", "known_error": "In our tests on 44 magnetic insulators of 3d metals, HSE06 missed the measured gap, mostly an edge of absorption, by 0.7 eV on average, and was usually too wide."}, "notes": ["Spin–orbit coupling, which is left out, may narrow or close this gap.", "In our tests on 266 insulators with bismuth, it took 0.45 eV off the gap in the median, and up to 1.7.", "HSE06 can hold up moments and open a false gap in a compound that is really a metal, as many with one d electron or a mixed valence are.", "HSE06 with spin–orbit coupling isn't set up here for magnets.", "The remaining notes are on the crystal's structure and ground state.", "r²SCAN+U can choose the wrong magnetic order, or give one to a crystal that really has none."], "caution": "The crystal's structure or ground state is in some doubt; see the notes after the results.", "values": {"band_gap_eV": 0.66, "gap_type": null, "least_direct_gap_eV": null, "band_gap_with_spin_orbit_eV": null, "sizes_of_the_largest_moments_within_atomic_spheres_μB": {"Mn": 2.64, "Cr": 2.33, "O": 0.36}}, "structure": {"cell": {"a": 6.413, "b": 6.442, "c": 6.115}, "sites": [["Bi", "2a", 0, 0, 0], ["Mn", "2d", 0, 0, 0.5], ["Cr", "4l", 0, 0.5, 0.2642], ["O", "4g", 0.32, 0, 0], ["O", "4h", 0.3021, 0, 0.5], ["O", "8n", 0, 0.1985, 0.2732]], "relaxed_in": "r²SCAN+U (U = 1.7 eV on Mn and 1 eV on Cr)", "starting_structure": "a calculated one from the Alexandria database"}, "ground_state": {"method": "r²SCAN+U", "program": "dft", "energy_above_hull_meV_per_atom": 100, "band_gap_eV": 0.0, "band_gap_with_spin_orbit_eV": 0.0, "magnetic_order": "ferrimagnetic"}, "notes_on_the_results": {"notes": ["By itself the majority spin has a gap of 0.66 eV, and the minority spin one of 2.80.", "The band edges were sought over the whole zone, but the least direct gap wasn't.", "HSE06's state is the lowest that the DFT code found in a search among other orbitals, spin states and valences, in the ground state's cell and magnetic order.", "It lies 4.1 meV per atom below the state that HSE06 reaches without a search, which has no gap.", "Atoms of O whose moments are alike in size in r²SCAN+U, at about 0.13 μB, have from 0.01 to 0.36 μB in it.", "Its electrons have less symmetry than the structure, which wasn't relaxed in that state.", "A distortion would probably widen the gap.", "The search can miss a lower state, and doesn't try orders of the charges or orbitals that need a larger cell.", "The gap is from a k-mesh of 108 points, and changes by under 1% on one of 256.", "The structure was relaxed as a metal's, since r²SCAN+U leaves it no gap.", "The remaining notes are on the crystal's structure and ground state.", "The crystal comes out as a metal with its U, which suits insulators: a U favours moments, and an order of charges or orbitals that would open a gap can be missed."]}, "run_times": {"this_property": ["HSE06 single point (12 atoms, 108 k-points, spin-polarised): 73 s on 16 vCPUs (Intel Xeon).", "HSE06 search for a lower state of the electrons (12 atoms, 108 k-points, spin-polarised): 10 min on 16 vCPUs (Intel Xeon).", "HSE06 single point with a search for the band edges (12 atoms, 108 k-points, spin-polarised): 55 s on 16 vCPUs (Intel Xeon).", "HSE06 single point with a search for the band edges, on a denser k-mesh (12 atoms, 256 k-points, spin-polarised): 2.3 min on 16 vCPUs (Intel Xeon).", "Together these used 3.9 vCPU-hours."]}}